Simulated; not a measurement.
{"material": "amorphous B₀.₉Y₀.₁O₁.₅ on GaN", "family": "amorphous insulators on GaN and silicon carbide", "design": {"channel": "GaN", "host": "B", "guest": "Y", "share": 0.1, "nitrogen": 0}, "what": "one periodic stack of amorphous B₀.₉Y₀.₁O₁.₅ and GaN(0001), with two interfaces", "formula": "Ga120Y5B47H18N120O87", "method": "Quenched from the melt with the learned potential PET-MAD, and partly relaxed in r²SCAN with the channel's inner planes held. The barriers use this stack's line-up, HSE06 edges for the channel, and dielectric-dependent PBE0 edges for the vibrating glass. The channel is two mirrored halves, whose backs are capped with hydrogen and face each other across a gap.", "check_against_measurements": {"summary": "Barriers for holes were compared with 18 photoemission values from three groups, mostly of simple oxides on GaN. A change of insulator within one group's values was 0.63 eV off, against 1.03 eV for predicting no change, but among the metal oxides alone it was hardly better than predicting no change. Barriers for electrons failed the same check (1.6 eV off, no better than no change), and oxynitrides, the interface's own dipole and the other properties are unchecked.", "properties": {"barrier for holes": {"bar": "missed, with an error in a change of 0.63 eV, where 0.5 was allowed and predicting no change gives 1.03", "least_change_taken_as_resolved": "0.65 eV"}}, "failed": {"barrier for electrons": "an error in a change of 1.63 eV, against a bar of 0.50 and 1.60 for predicting no change"}}, "known_limit": "Against 12 measured cases on GaN and SiC, ten of this method's conduction edges were within about 0.8 eV, as often high as low. MgO's was about 3 eV too low, and that of an oxide of Al and Ti 1.5 eV too high. So a change in the barrier for electrons between insulators was no better than predicting none.", "caveats": ["By our own rule, a cell is partly crystallised if its cations' strongest Bragg peak is over half a perfect crystal's. Glassy ones have 0.15 to 0.4 of it, and some lie between.", "The hybrid's gaps of these glasses can miss those of real films by about 2 eV either way. Silica's is 9.9 eV against a measured 8.9 (Afanas'ev and Stesmans, 2000), and MgO's barriers on GaN are 2.3 eV for holes and 0.1 for electrons, against a measured 1.2 and 2.8 (Supardan and colleagues, 2019)."], "quench_ps": 13.8, "partly_crystallised": false, "strongest_bragg_peak_of_the_cations": 0.125, "barriers_ev": {"electrons": 4.337, "holes": 1.721}, "r2scan_gap_at_one_k_point_ev": 0.858, "largest_force_left_ev_angstrom": 1.77, "structure_from_learned_potential": {"lattice_angstrom": [[9.567, 5.524, 0.0], [-9.567, 5.524, 0.0], [0.0, 0.0, 47.454]], "sites_fractional": [["Ga", 0.9964, 0.4993, 0.5929], ["Ga", 0.1659, 0.8348, 0.5911], ["Ga", 0.996, 0.0029, 0.5925], ["Ga", 0.1696, 0.3383, 0.5907], ["Ga", 0.3319, 0.6678, 0.5893], ["Ga", 0.3333, 0.1672, 0.5886], ["Ga", 0.4932, 0.4993, 0.5916], ["Ga", 0.6611, 0.8307, 0.5892], ["Ga", 0.5063, 0.0048, 0.5916], ["Ga", 0.6641, 0.3288, 0.5927], ["Ga", 0.8269, 0.6707, 0.5933], ["Ga", 0.8344, 0.1649, 0.5893], ["N", 0.1616, 0.6671, 0.5783], ["N", 0.335, 0.9997, 0.5778], ["N", 0.1644, 0.1657, 0.5778], ["N", 0.3321, 0.5025, 0.5761], ["N", 0.4979, 0.8362, 0.577], ["N", 0.4995, 0.334, 0.578], ["N", 0.6604, 0.6622, 0.5774], ["N", 0.8309, 0.9956, 0.5766], ["N", 0.6708, 0.1687, 0.5765], ["N", 0.8291, 0.5028, 0.5799], ["N", 0.9981, 0.8356, 0.5793], ["N", 0.0015, 0.3361, 0.578], ["Ga", 0.1654, 0.6663, 0.5368], ["Ga", 0.334, 0.9994, 0.5365], ["Ga", 0.1656, 0.1662, 0.5365], ["Ga", 0.3336, 0.5002, 0.5359], ["Ga", 0.5, 0.8342, 0.5362], ["Ga", 0.5009, 0.3341, 0.5367], ["Ga", 0.6659, 0.6655, 0.5366], ["Ga", 0.8334, 0.9993, 0.5361], ["Ga", 0.6671, 0.1671, 0.5362], ["Ga", 0.8325, 0.5005, 0.5379], ["Ga", 0.9992, 0.8336, 0.5374], ["Ga", 0.0006, 0.3344, 0.5368], ["N", 0.0, 0.5, 0.523], ["N", 0.1667, 0.8333, 0.523], ["N", 0.0, 0.0, 0.523], ["N", 0.1667, 0.3333, 0.523], ["N", 0.3333, 0.6667, 0.523], ["N", 0.3333, 0.1667, 0.523], ["N", 0.5, 0.5, 0.523], ["N", 0.6667, 0.8333, 0.523], ["N", 0.5, 0.0, 0.523], ["N", 0.6667, 0.3333, 0.523], ["N", 0.8333, 0.6667, 0.523], ["N", 0.8333, 0.1667, 0.523], ["Ga", 0.0, 0.5, 0.4818], ["Ga", 0.1667, 0.8333, 0.4818], ["Ga", 0.0, 0.0, 0.4818], ["Ga", 0.1667, 0.3333, 0.4818], ["Ga", 0.3333, 0.6667, 0.4818], ["Ga", 0.3333, 0.1667, 0.4818], ["Ga", 0.5, 0.5, 0.4818], ["Ga", 0.6667, 0.8333, 0.4818], ["Ga", 0.5, 0.0, 0.4818], ["Ga", 0.6667, 0.3333, 0.4818], ["Ga", 0.8333, 0.6667, 0.4818], ["Ga", 0.8333, 0.1667, 0.4818], ["N", 0.1667, 0.6667, 0.4683], ["N", 0.3333, 1.0, 0.4683], ["N", 0.1667, 0.1667, 0.4683], ["N", 0.3333, 0.5, 0.4683], ["N", 0.5, 0.8333, 0.4683], ["N", 0.5, 0.3333, 0.4683], ["N", 0.6667, 0.6667, 0.4683], ["N", 0.8333, 1.0, 0.4683], ["N", 0.6667, 0.1667, 0.4683], ["N", 0.8333, 0.5, 0.4683], ["N", 0.0, 0.8333, 0.4683], ["N", 1.0, 0.3333, 0.4683], ["Ga", 0.1667, 0.6667, 0.4271], ["Ga", 0.3333, 1.0, 0.4271], ["Ga", 0.1667, 0.1667, 0.4271], ["Ga", 0.3333, 0.5, 0.4271], ["Ga", 0.5, 0.8333, 0.4271], ["Ga", 0.5, 0.3333, 0.4271], ["Ga", 0.6667, 0.6667, 0.4271], ["Ga", 0.8333, 1.0, 0.4271], ["Ga", 0.6667, 0.1667, 0.4271], ["Ga", 0.8333, 0.5, 0.4271], ["Ga", 0.0, 0.8333, 0.4271], ["Ga", 1.0, 0.3333, 0.4271], ["N", 0.0, 0.5, 0.4136], ["N", 0.1667, 0.8333, 0.4136], ["N", 0.0, 0.0, 0.4136], ["N", 0.1667, 0.3333, 0.4136], ["N", 0.3333, 0.6667, 0.4136], ["N", 0.3333, 0.1667, 0.4136], ["N", 0.5, 0.5, 0.4136], ["N", 0.6667, 0.8333, 0.4136], ["N", 0.5, 0.0, 0.4136], ["N", 0.6667, 0.3333, 0.4136], ["N", 0.8333, 0.6667, 0.4136], ["N", 0.8333, 0.1667, 0.4136], ["Ga", 0.0, 0.5, 0.3723], ["Ga", 0.1667, 0.8333, 0.3723], ["Ga", 0.0, 0.0, 0.3723], ["Ga", 0.1667, 0.3333, 0.3723], ["Ga", 0.3333, 0.6667, 0.3723], ["Ga", 0.3333, 0.1667, 0.3723], ["Ga", 0.5, 0.5, 0.3723], ["Ga", 0.6667, 0.8333, 0.3723], ["Ga", 0.5, 0.0, 0.3723], ["Ga", 0.6667, 0.3333, 0.3723], ["Ga", 0.8333, 0.6667, 0.3723], ["Ga", 0.8333, 0.1667, 0.3723], ["N", 0.1667, 0.6667, 0.3588], ["N", 0.3333, 1.0, 0.3588], ["N", 0.1667, 0.1667, 0.3588], ["N", 0.3333, 0.5, 0.3588], ["N", 0.5, 0.8333, 0.3588], ["N", 0.5, 0.3333, 0.3588], ["N", 0.6667, 0.6667, 0.3588], ["N", 0.8333, 1.0, 0.3588], ["N", 0.6667, 0.1667, 0.3588], ["N", 0.8333, 0.5, 0.3588], ["N", 0.0, 0.8333, 0.3588], ["N", 1.0, 0.3333, 0.3588], ["H", 0.3333, 1.0, 0.3374], ["H", 0.1667, 0.1667, 0.3374], ["H", 0.3333, 0.5, 0.3374], ["H", 0.5, 0.8333, 0.3374], ["H", 0.6667, 0.6667, 0.3374], ["H", 0.6667, 0.1667, 0.3374], ["H", 0.8333, 0.5, 0.3374], ["H", 0.0, 0.8333, 0.3374], ["H", 1.0, 0.3333, 0.3374], ["Ga", 0.0002, 0.5001, 0.0011], ["Ga", 0.1668, 0.8419, 0.0021], ["Ga", 0.0016, 0.0033, 0.0037], ["Ga", 0.162, 0.3385, 0.9996], ["Ga", 0.3327, 0.6697, 0.9992], ["Ga", 0.3387, 0.1765, 0.0018], ["Ga", 0.4957, 0.4998, 0.9998], ["Ga", 0.663, 0.8333, 0.0042], ["Ga", 0.4912, 0.0015, 0.999], ["Ga", 0.6704, 0.3389, 0.0007], ["Ga", 0.8308, 0.6601, 0.9993], ["Ga", 0.834, 0.1644, 0.0007], ["N", 0.169, 0.6747, 0.0127], ["N", 0.3299, 0.0048, 0.0157], ["N", 0.1681, 0.173, 0.0134], ["N", 0.3309, 0.5026, 0.0135], ["N", 0.4994, 0.8386, 0.0131], ["N", 0.5038, 0.3403, 0.0144], ["N", 0.6649, 0.667, 0.0126], ["N", 0.8312, 0.996, 0.0151], ["N", 0.6638, 0.1647, 0.0117], ["N", 0.8373, 0.5024, 0.0153], ["N", 0.9953, 0.8315, 0.0131], ["N", 0.9944, 0.3303, 0.0151], ["Ga", 0.1671, 0.6674, 0.0544], ["Ga", 0.3332, 0.0006, 0.0557], ["Ga", 0.1681, 0.1689, 0.0549], ["Ga", 0.3329, 0.5001, 0.0544], ["Ga", 0.4988, 0.8342, 0.0548], ["Ga", 0.501, 0.3345, 0.0551], ["Ga", 0.6665, 0.6656, 0.0547], ["Ga", 0.8331, 0.0001, 0.056], ["Ga", 0.6661, 0.1664, 0.0539], ["Ga", 0.8342, 0.5001, 0.0553], ["Ga", 0.999, 0.8319, 0.055], ["Ga", 0.9995, 0.333, 0.0552], ["N", 0.0, 0.5, 0.0682], ["N", 0.1667, 0.8333, 0.0682], ["N", 0.0, 0.0, 0.0682], ["N", 0.1667, 0.3333, 0.0682], ["N", 0.3333, 0.6667, 0.0682], ["N", 0.3333, 0.1667, 0.0682], ["N", 0.5, 0.5, 0.0682], ["N", 0.6667, 0.8333, 0.0682], ["N", 0.5, 0.0, 0.0682], ["N", 0.6667, 0.3333, 0.0682], ["N", 0.8333, 0.6667, 0.0682], ["N", 0.8333, 0.1667, 0.0682], ["Ga", 0.0, 0.5, 0.1095], ["Ga", 0.1667, 0.8333, 0.1095], ["Ga", 0.0, 0.0, 0.1095], ["Ga", 0.1667, 0.3333, 0.1095], ["Ga", 0.3333, 0.6667, 0.1095], ["Ga", 0.3333, 0.1667, 0.1095], ["Ga", 0.5, 0.5, 0.1095], ["Ga", 0.6667, 0.8333, 0.1095], ["Ga", 0.5, 0.0, 0.1095], ["Ga", 0.6667, 0.3333, 0.1095], ["Ga", 0.8333, 0.6667, 0.1095], ["Ga", 0.8333, 0.1667, 0.1095], ["N", 0.1667, 0.6667, 0.1229], ["N", 0.3333, 1.0, 0.1229], ["N", 0.1667, 0.1667, 0.1229], ["N", 0.3333, 0.5, 0.1229], ["N", 0.5, 0.8333, 0.1229], ["N", 0.5, 0.3333, 0.1229], ["N", 0.6667, 0.6667, 0.1229], ["N", 0.8333, 1.0, 0.1229], ["N", 0.6667, 0.1667, 0.1229], ["N", 0.8333, 0.5, 0.1229], ["N", 0.0, 0.8333, 0.1229], ["N", 1.0, 0.3333, 0.1229], ["Ga", 0.1667, 0.6667, 0.1642], ["Ga", 0.3333, 1.0, 0.1642], ["Ga", 0.1667, 0.1667, 0.1642], ["Ga", 0.3333, 0.5, 0.1642], ["Ga", 0.5, 0.8333, 0.1642], ["Ga", 0.5, 0.3333, 0.1642], ["Ga", 0.6667, 0.6667, 0.1642], ["Ga", 0.8333, 1.0, 0.1642], ["Ga", 0.6667, 0.1667, 0.1642], ["Ga", 0.8333, 0.5, 0.1642], ["Ga", 0.0, 0.8333, 0.1642], ["Ga", 1.0, 0.3333, 0.1642], ["N", 0.0, 0.5, 0.1777], ["N", 0.1667, 0.8333, 0.1777], ["N", 0.0, 0.0, 0.1777], ["N", 0.1667, 0.3333, 0.1777], ["N", 0.3333, 0.6667, 0.1777], ["N", 0.3333, 0.1667, 0.1777], ["N", 0.5, 0.5, 0.1777], ["N", 0.6667, 0.8333, 0.1777], ["N", 0.5, 0.0, 0.1777], ["N", 0.6667, 0.3333, 0.1777], ["N", 0.8333, 0.6667, 0.1777], ["N", 0.8333, 0.1667, 0.1777], ["Ga", 0.0, 0.5, 0.2189], ["Ga", 0.1667, 0.8333, 0.2189], ["Ga", 0.0, 0.0, 0.2189], ["Ga", 0.1667, 0.3333, 0.2189], ["Ga", 0.3333, 0.6667, 0.2189], ["Ga", 0.3333, 0.1667, 0.2189], ["Ga", 0.5, 0.5, 0.2189], ["Ga", 0.6667, 0.8333, 0.2189], ["Ga", 0.5, 0.0, 0.2189], ["Ga", 0.6667, 0.3333, 0.2189], ["Ga", 0.8333, 0.6667, 0.2189], ["Ga", 0.8333, 0.1667, 0.2189], ["N", 0.1667, 0.6667, 0.2324], ["N", 0.3333, 1.0, 0.2324], ["N", 0.1667, 0.1667, 0.2324], ["N", 0.3333, 0.5, 0.2324], ["N", 0.5, 0.8333, 0.2324], ["N", 0.5, 0.3333, 0.2324], ["N", 0.6667, 0.6667, 0.2324], ["N", 0.8333, 1.0, 0.2324], ["N", 0.6667, 0.1667, 0.2324], ["N", 0.8333, 0.5, 0.2324], ["N", 0.0, 0.8333, 0.2324], ["N", 1.0, 0.3333, 0.2324], ["H", 0.3333, 1.0, 0.2539], ["H", 0.1667, 0.1667, 0.2539], ["H", 0.3333, 0.5, 0.2539], ["H", 0.5, 0.8333, 0.2539], ["H", 0.6667, 0.6667, 0.2539], ["H", 0.6667, 0.1667, 0.2539], ["H", 0.8333, 0.5, 0.2539], ["H", 0.0, 0.8333, 0.2539], ["H", 1.0, 0.3333, 0.2539], ["O", 0.1268, 0.718, 0.8339], ["O", 0.6121, 0.33, 0.776], ["B", 0.4608, 0.694, 0.9443], ["O", 0.3215, 0.129, 0.6293], ["B", 0.0027, 0.4019, 0.9001], ["B", 0.406, 0.8438, 0.8479], ["O", 0.4367, 0.3676, 0.7966], ["O", 0.4043, 0.2692, 0.7497], ["O", 0.2228, 0.0392, 0.6683], ["O", 0.84, 0.1063, 0.9645], ["B", 0.3361, 0.6691, 0.6542], ["B", 0.5108, 0.3282, 0.866], ["B", 0.3693, 0.5987, 0.7781], ["O", 0.9848, 0.9509, 0.712], ["O", 0.8297, 0.9529, 0.9282], ["B", 0.1999, 0.4777, 0.7418], ["O", 0.5768, 0.468, 0.8557], ["B", 0.8859, 0.0328, 0.9511], ["B", 0.8599, 0.4236, 0.8622], ["B", 0.0497, 0.937, 0.8599], ["O", 0.325, 0.2994, 0.6641], ["B", 0.1796, 0.8044, 0.8567], ["O", 0.4889, 0.4927, 0.9616], ["B", 0.8832, 0.7605, 0.8278], ["B", 0.6366, 0.9807, 0.7356], ["B", 0.2645, 0.2101, 0.7543], ["O", 0.3797, 0.2447, 0.856], ["B", 0.3304, 0.3824, 0.6396], ["O", 0.6014, 0.9016, 0.7126], ["O", 0.1797, 0.087, 0.7407], ["O", 0.3328, 0.5376, 0.7519], ["O", 0.5839, 0.5201, 0.76], ["B", 0.7465, 0.4974, 0.9502], ["B", 0.698, 0.8398, 0.9236], ["O", 0.5742, 0.3035, 0.888], ["O", 0.8137, 0.7197, 0.6308], ["O", 0.3609, 0.6786, 0.9617], ["O", 0.2634, 0.5912, 0.795], ["B", 0.5116, 0.3789, 0.7695], ["O", 0.9593, 0.8927, 0.8379], ["O", 0.039, 0.5802, 0.7931], ["O", 0.9866, 0.3465, 0.9259], ["O", 0.8532, 0.1464, 0.627], ["B", 0.0359, 0.671, 0.8118], ["O", 0.6591, 0.1565, 0.6693], ["O", 0.122, 0.4328, 0.8847], ["B", 0.8187, 0.4505, 0.6969], ["B", 0.7318, 0.7708, 0.6422], ["B", 0.03, 0.0022, 0.7373], ["O", 0.9436, 0.9771, 0.7599], ["Y", 0.9695, 0.8686, 0.6722], ["Y", 0.5151, 0.6371, 0.8719], ["O", 0.9749, 0.3511, 0.6683], ["O", 0.4025, 0.9632, 0.9639], ["B", 0.0781, 0.7696, 0.7196], ["B", 0.4091, 0.9673, 0.8013], ["O", 0.5929, 0.0751, 0.7425], ["B", 0.9372, 0.4361, 0.6553], ["O", 0.5409, 0.0299, 0.6296], ["B", 0.9214, 0.2332, 0.6854], ["O", 0.6463, 0.2853, 0.6298], ["O", 0.4587, 0.4725, 0.6296], ["O", 0.5053, 0.6586, 0.7856], ["O", 0.4765, 0.7766, 0.8519], ["B", 0.3058, 0.3093, 0.8482], ["O", 0.0232, 0.7262, 0.6955], ["O", 0.1562, 0.2492, 0.9029], ["O", 0.3039, 0.4067, 0.8673], ["O", 0.6967, 0.3735, 0.9638], ["O", 0.129, 0.8136, 0.7436], ["B", 0.3413, 0.8049, 0.6953], ["O", 0.367, 0.163, 0.9638], ["O", 0.1281, 0.035, 0.9203], ["O", 0.9294, 0.7003, 0.8093], ["O", 0.816, 0.5182, 0.8556], ["O", 0.4293, 0.5912, 0.9229], ["O", 0.4788, 0.4134, 0.9141], ["O", 0.1302, 0.341, 0.9623], ["O", 0.2827, 0.5489, 0.6703], ["O", 0.3461, 0.8764, 0.7809], ["B", 0.5943, 0.3977, 0.9095], ["O", 0.6013, 0.8007, 0.9467], ["O", 0.0014, 0.0135, 0.9627], ["B", 0.5669, 0.234, 0.7975], ["O", 0.8624, 0.3363, 0.8429], ["O", 0.989, 0.0287, 0.6325], ["O", 0.093, 0.4658, 0.7587], ["O", 0.1814, 0.4378, 0.7141], ["O", 0.6441, 0.2621, 0.8219], ["O", 0.3013, 0.8233, 0.8675], ["O", 0.9879, 0.5028, 0.631], ["B", 0.1187, 0.1135, 0.8986], ["Y", 0.7962, 0.2689, 0.7495], ["B", 0.7818, 0.2901, 0.8182], ["O", 0.2649, 0.6768, 0.7091], ["O", 0.2343, 0.2873, 0.8243], ["B", 0.6182, 0.1636, 0.643], ["O", 0.9101, 0.4342, 0.8888], ["O", 0.1165, 0.8702, 0.8697], ["O", 0.6698, 0.7744, 0.8993], ["B", 0.7982, 0.9055, 0.7584], ["O", 0.7344, 0.9839, 0.7553], ["O", 0.9181, 0.1145, 0.6716], ["B", 0.6035, 0.645, 0.7686], ["O", 0.8167, 0.6291, 0.9616], ["O", 0.7288, 0.7644, 0.7631], ["O", 0.884, 0.2246, 0.7121], ["O", 0.4369, 0.9455, 0.8282], ["Y", 0.6389, 0.9511, 0.6689], ["O", 0.7488, 0.8057, 0.6699], ["O", 0.0725, 0.0578, 0.8728], ["B", 0.2436, 0.5536, 0.6972], ["B", 0.053, 0.3957, 0.9514], ["B", 0.4641, 0.4949, 0.9342], ["B", 0.9284, 0.1055, 0.6423], ["B", 0.1343, 0.5481, 0.7831], ["O", 0.2094, 0.2521, 0.7756], ["O", 0.8478, 0.4723, 0.6707], ["O", 0.4463, 0.1078, 0.7938], ["B", 0.3276, 0.0274, 0.9601], ["O", 0.7917, 0.4352, 0.7225], ["O", 0.397, 0.7966, 0.6689], ["O", 0.7482, 0.678, 0.839], ["O", 0.6518, 0.8143, 0.6278], ["O", 0.7178, 0.4841, 0.9214], ["B", 0.7177, 0.5489, 0.8489], ["O", 0.2029, 0.3363, 0.6282], ["O", 0.0297, 0.4927, 0.9642], ["Y", 0.357, 0.0051, 0.7452], ["O", 0.829, 0.2707, 0.7942], ["O", 0.1723, 0.9355, 0.9606], ["O", 0.3526, 0.9219, 0.7044], ["B", 0.1002, 0.9948, 0.9469], ["B", 0.2947, 0.1742, 0.6566], ["B", 0.297, 0.3046, 0.7982], ["O", 0.1689, 0.867, 0.6308], ["B", 0.2383, 0.9925, 0.6414], ["B", 0.1882, 0.3596, 0.8853], ["O", 0.3311, 0.6681, 0.6268]]}, "structure_after_r2scan": {"lattice_angstrom": [[9.567, 5.524, 0.0], [-9.567, 5.524, 0.0], [0.0, 0.0, 47.454]], "sites_fractional": [["Ga", 0.9981, 0.4985, 0.5932], ["Ga", 0.1662, 0.8343, 0.591], ["Ga", 0.9979, 0.0014, 0.5917], ["Ga", 0.1712, 0.3378, 0.5906], ["Ga", 0.3323, 0.6676, 0.5889], ["Ga", 0.3334, 0.1663, 0.5886], ["Ga", 0.4937, 0.4988, 0.5913], ["Ga", 0.6626, 0.8303, 0.5887], ["Ga", 0.5078, 0.0049, 0.5916], ["Ga", 0.6641, 0.3292, 0.5921], ["Ga", 0.8279, 0.67, 0.5929], ["Ga", 0.8361, 0.1636, 0.5899], ["N", 0.1617, 0.6667, 0.5782], ["N", 0.3364, 0.9994, 0.5779], ["N", 0.1655, 0.1651, 0.5774], ["N", 0.3329, 0.5024, 0.5758], ["N", 0.499, 0.8364, 0.577], ["N", 0.4992, 0.3331, 0.5778], ["N", 0.6612, 0.6616, 0.5771], ["N", 0.8324, 0.9955, 0.5764], ["N", 0.6729, 0.1687, 0.5767], ["N", 0.8307, 0.5023, 0.5798], ["N", 0.9988, 0.8344, 0.5787], ["N", 0.0022, 0.3349, 0.5782], ["Ga", 0.1652, 0.6662, 0.5369], ["Ga", 0.3342, 0.9994, 0.5366], ["Ga", 0.1659, 0.1663, 0.5365], ["Ga", 0.3337, 0.5, 0.5359], ["Ga", 0.4999, 0.8343, 0.5363], ["Ga", 0.5007, 0.3341, 0.5367], ["Ga", 0.6659, 0.6652, 0.5365], ["Ga", 0.8335, 0.9995, 0.536], ["Ga", 0.6675, 0.167, 0.5364], ["Ga", 0.8328, 0.5004, 0.5379], ["Ga", 0.9993, 0.8335, 0.5372], ["Ga", 0.0006, 0.3342, 0.537], ["N", 0.0, 0.5, 0.523], ["N", 0.1667, 0.8333, 0.523], ["N", 0.0, 0.0, 0.523], ["N", 0.1667, 0.3333, 0.523], ["N", 0.3333, 0.6667, 0.523], ["N", 0.3333, 0.1667, 0.523], ["N", 0.5, 0.5, 0.523], ["N", 0.6667, 0.8333, 0.523], ["N", 0.5, 0.0, 0.523], ["N", 0.6667, 0.3333, 0.523], ["N", 0.8333, 0.6667, 0.523], ["N", 0.8333, 0.1667, 0.523], ["Ga", 0.0, 0.5, 0.4818], ["Ga", 0.1667, 0.8333, 0.4818], ["Ga", 0.0, 0.0, 0.4818], ["Ga", 0.1667, 0.3333, 0.4818], ["Ga", 0.3333, 0.6667, 0.4818], ["Ga", 0.3333, 0.1667, 0.4818], ["Ga", 0.5, 0.5, 0.4818], ["Ga", 0.6667, 0.8333, 0.4818], ["Ga", 0.5, 0.0, 0.4818], ["Ga", 0.6667, 0.3333, 0.4818], ["Ga", 0.8333, 0.6667, 0.4818], ["Ga", 0.8333, 0.1667, 0.4818], ["N", 0.1667, 0.6667, 0.4683], ["N", 0.3333, 1.0, 0.4683], ["N", 0.1667, 0.1667, 0.4683], ["N", 0.3333, 0.5, 0.4683], ["N", 0.5, 0.8333, 0.4683], ["N", 0.5, 0.3333, 0.4683], ["N", 0.6667, 0.6667, 0.4683], ["N", 0.8333, 1.0, 0.4683], ["N", 0.6667, 0.1667, 0.4683], ["N", 0.8333, 0.5, 0.4683], ["N", 0.0, 0.8333, 0.4683], ["N", 1.0, 0.3333, 0.4683], ["Ga", 0.1667, 0.6667, 0.4271], ["Ga", 0.3333, 1.0, 0.4271], ["Ga", 0.1667, 0.1667, 0.4271], ["Ga", 0.3333, 0.5, 0.4271], ["Ga", 0.5, 0.8333, 0.4271], ["Ga", 0.5, 0.3333, 0.4271], ["Ga", 0.6667, 0.6667, 0.4271], ["Ga", 0.8333, 1.0, 0.4271], ["Ga", 0.6667, 0.1667, 0.4271], ["Ga", 0.8333, 0.5, 0.4271], ["Ga", 0.0, 0.8333, 0.4271], ["Ga", 1.0, 0.3333, 0.4271], ["N", 0.0, 0.5, 0.4136], ["N", 0.1667, 0.8333, 0.4136], ["N", 0.0, 0.0, 0.4136], ["N", 0.1667, 0.3333, 0.4136], ["N", 0.3333, 0.6667, 0.4136], ["N", 0.3333, 0.1667, 0.4136], ["N", 0.5, 0.5, 0.4136], ["N", 0.6667, 0.8333, 0.4136], ["N", 0.5, 0.0, 0.4136], ["N", 0.6667, 0.3333, 0.4136], ["N", 0.8333, 0.6667, 0.4136], ["N", 0.8333, 0.1667, 0.4136], ["Ga", 0.0, 0.5, 0.3723], ["Ga", 0.1667, 0.8333, 0.3723], ["Ga", 0.0, 0.0, 0.3723], ["Ga", 0.1667, 0.3333, 0.3723], ["Ga", 0.3333, 0.6667, 0.3723], ["Ga", 0.3333, 0.1667, 0.3723], ["Ga", 0.5, 0.5, 0.3723], ["Ga", 0.6667, 0.8333, 0.3723], ["Ga", 0.5, 0.0, 0.3723], ["Ga", 0.6667, 0.3333, 0.3723], ["Ga", 0.8333, 0.6667, 0.3723], ["Ga", 0.8333, 0.1667, 0.3723], ["N", 0.1667, 0.6667, 0.3588], ["N", 0.3333, 1.0, 0.3588], ["N", 0.1667, 0.1667, 0.3588], ["N", 0.3333, 0.5, 0.3588], ["N", 0.5, 0.8333, 0.3588], ["N", 0.5, 0.3333, 0.3588], ["N", 0.6667, 0.6667, 0.3588], ["N", 0.8333, 1.0, 0.3588], ["N", 0.6667, 0.1667, 0.3588], ["N", 0.8333, 0.5, 0.3588], ["N", 0.0, 0.8333, 0.3588], ["N", 1.0, 0.3333, 0.3588], ["H", 0.3333, 1.0, 0.3374], ["H", 0.1667, 0.1667, 0.3374], ["H", 0.3333, 0.5, 0.3374], ["H", 0.5, 0.8333, 0.3374], ["H", 0.6667, 0.6667, 0.3374], ["H", 0.6667, 0.1667, 0.3374], ["H", 0.8333, 0.5, 0.3374], ["H", 0.0, 0.8333, 0.3374], ["H", 1.0, 0.3333, 0.3374], ["Ga", 0.0019, 0.499, 0.0005], ["Ga", 0.1674, 0.8399, 0.0014], ["Ga", 0.0034, 0.0027, 0.0036], ["Ga", 0.1642, 0.3382, 0.9989], ["Ga", 0.3357, 0.6685, 0.9986], ["Ga", 0.3403, 0.1746, 0.0013], ["Ga", 0.4987, 0.4981, 0.9999], ["Ga", 0.6647, 0.8314, 0.0018], ["Ga", 0.4932, 0.9995, 0.9992], ["Ga", 0.6729, 0.3386, 0.0005], ["Ga", 0.8342, 0.6601, 0.9996], ["Ga", 0.8362, 0.1643, 0.0003], ["N", 0.1717, 0.6736, 0.0123], ["N", 0.3314, 0.0032, 0.0155], ["N", 0.1702, 0.1727, 0.0131], ["N", 0.3337, 0.5016, 0.0132], ["N", 0.5022, 0.8371, 0.0128], ["N", 0.5054, 0.3375, 0.0144], ["N", 0.6677, 0.6667, 0.0124], ["N", 0.832, 0.9945, 0.0144], ["N", 0.666, 0.1639, 0.0116], ["N", 0.84, 0.5019, 0.0155], ["N", 0.9978, 0.8319, 0.0134], ["N", 0.9971, 0.33, 0.0148], ["Ga", 0.1675, 0.6675, 0.0542], ["Ga", 0.3332, 0.0005, 0.0556], ["Ga", 0.1684, 0.1692, 0.0547], ["Ga", 0.3331, 0.4999, 0.0542], ["Ga", 0.4997, 0.834, 0.0545], ["Ga", 0.5011, 0.3341, 0.055], ["Ga", 0.6668, 0.6661, 0.0544], ["Ga", 0.8326, 0.9995, 0.0555], ["Ga", 0.6664, 0.1664, 0.0538], ["Ga", 0.8345, 0.5, 0.0553], ["Ga", 0.9994, 0.832, 0.055], ["Ga", 0.9998, 0.333, 0.055], ["N", 0.0, 0.5, 0.0682], ["N", 0.1667, 0.8333, 0.0682], ["N", 0.0, 0.0, 0.0682], ["N", 0.1667, 0.3333, 0.0682], ["N", 0.3333, 0.6667, 0.0682], ["N", 0.3333, 0.1667, 0.0682], ["N", 0.5, 0.5, 0.0682], ["N", 0.6667, 0.8333, 0.0682], ["N", 0.5, 0.0, 0.0682], ["N", 0.6667, 0.3333, 0.0682], ["N", 0.8333, 0.6667, 0.0682], ["N", 0.8333, 0.1667, 0.0682], ["Ga", 0.0, 0.5, 0.1095], ["Ga", 0.1667, 0.8333, 0.1095], ["Ga", 0.0, 0.0, 0.1095], ["Ga", 0.1667, 0.3333, 0.1095], ["Ga", 0.3333, 0.6667, 0.1095], ["Ga", 0.3333, 0.1667, 0.1095], ["Ga", 0.5, 0.5, 0.1095], ["Ga", 0.6667, 0.8333, 0.1095], ["Ga", 0.5, 0.0, 0.1095], ["Ga", 0.6667, 0.3333, 0.1095], ["Ga", 0.8333, 0.6667, 0.1095], ["Ga", 0.8333, 0.1667, 0.1095], ["N", 0.1667, 0.6667, 0.1229], ["N", 0.3333, 1.0, 0.1229], ["N", 0.1667, 0.1667, 0.1229], ["N", 0.3333, 0.5, 0.1229], ["N", 0.5, 0.8333, 0.1229], ["N", 0.5, 0.3333, 0.1229], ["N", 0.6667, 0.6667, 0.1229], ["N", 0.8333, 1.0, 0.1229], ["N", 0.6667, 0.1667, 0.1229], ["N", 0.8333, 0.5, 0.1229], ["N", 0.0, 0.8333, 0.1229], ["N", 1.0, 0.3333, 0.1229], ["Ga", 0.1667, 0.6667, 0.1642], ["Ga", 0.3333, 1.0, 0.1642], ["Ga", 0.1667, 0.1667, 0.1642], ["Ga", 0.3333, 0.5, 0.1642], ["Ga", 0.5, 0.8333, 0.1642], ["Ga", 0.5, 0.3333, 0.1642], ["Ga", 0.6667, 0.6667, 0.1642], ["Ga", 0.8333, 1.0, 0.1642], ["Ga", 0.6667, 0.1667, 0.1642], ["Ga", 0.8333, 0.5, 0.1642], ["Ga", 0.0, 0.8333, 0.1642], ["Ga", 1.0, 0.3333, 0.1642], ["N", 0.0, 0.5, 0.1777], ["N", 0.1667, 0.8333, 0.1777], ["N", 0.0, 0.0, 0.1777], ["N", 0.1667, 0.3333, 0.1777], ["N", 0.3333, 0.6667, 0.1777], ["N", 0.3333, 0.1667, 0.1777], ["N", 0.5, 0.5, 0.1777], ["N", 0.6667, 0.8333, 0.1777], ["N", 0.5, 0.0, 0.1777], ["N", 0.6667, 0.3333, 0.1777], ["N", 0.8333, 0.6667, 0.1777], ["N", 0.8333, 0.1667, 0.1777], ["Ga", 0.0, 0.5, 0.2189], ["Ga", 0.1667, 0.8333, 0.2189], ["Ga", 0.0, 0.0, 0.2189], ["Ga", 0.1667, 0.3333, 0.2189], ["Ga", 0.3333, 0.6667, 0.2189], ["Ga", 0.3333, 0.1667, 0.2189], ["Ga", 0.5, 0.5, 0.2189], ["Ga", 0.6667, 0.8333, 0.2189], ["Ga", 0.5, 0.0, 0.2189], ["Ga", 0.6667, 0.3333, 0.2189], ["Ga", 0.8333, 0.6667, 0.2189], ["Ga", 0.8333, 0.1667, 0.2189], ["N", 0.1667, 0.6667, 0.2324], ["N", 0.3333, 1.0, 0.2324], ["N", 0.1667, 0.1667, 0.2324], ["N", 0.3333, 0.5, 0.2324], ["N", 0.5, 0.8333, 0.2324], ["N", 0.5, 0.3333, 0.2324], ["N", 0.6667, 0.6667, 0.2324], ["N", 0.8333, 1.0, 0.2324], ["N", 0.6667, 0.1667, 0.2324], ["N", 0.8333, 0.5, 0.2324], ["N", 0.0, 0.8333, 0.2324], ["N", 1.0, 0.3333, 0.2324], ["H", 0.3333, 1.0, 0.2539], ["H", 0.1667, 0.1667, 0.2539], ["H", 0.3333, 0.5, 0.2539], ["H", 0.5, 0.8333, 0.2539], ["H", 0.6667, 0.6667, 0.2539], ["H", 0.6667, 0.1667, 0.2539], ["H", 0.8333, 0.5, 0.2539], ["H", 0.0, 0.8333, 0.2539], ["H", 1.0, 0.3333, 0.2539], ["O", 0.1632, 0.7234, 0.8318], ["O", 0.6108, 0.263, 0.7788], ["B", 0.4779, 0.683, 0.9453], ["O", 0.3205, 0.1278, 0.6292], ["B", 0.0288, 0.4025, 0.8971], ["B", 0.4381, 0.822, 0.8471], ["O", 0.4413, 0.299, 0.8027], ["O", 0.398, 0.2094, 0.7553], ["O", 0.2213, 0.0391, 0.6683], ["O", 0.8554, 0.1163, 0.964], ["B", 0.3438, 0.6629, 0.6532], ["B", 0.537, 0.3072, 0.8699], ["B", 0.37, 0.55, 0.7822], ["O", 0.9814, 0.928, 0.7144], ["O", 0.8366, 0.9578, 0.928], ["B", 0.2196, 0.469, 0.7421], ["O", 0.5993, 0.4376, 0.8558], ["B", 0.8948, 0.037, 0.9509], ["B", 0.8834, 0.3895, 0.8551], ["B", 0.0641, 0.936, 0.858], ["O", 0.3284, 0.2996, 0.6641], ["B", 0.2227, 0.8279, 0.8514], ["O", 0.5099, 0.4797, 0.9622], ["B", 0.8997, 0.7446, 0.8285], ["B", 0.6411, 0.9396, 0.7356], ["B", 0.2588, 0.1592, 0.7605], ["O", 0.4017, 0.2197, 0.8633], ["B", 0.3329, 0.3824, 0.6398], ["O", 0.6142, 0.8881, 0.7095], ["O", 0.1695, 0.0439, 0.7455], ["O", 0.3465, 0.5115, 0.7543], ["O", 0.582, 0.4557, 0.7659], ["B", 0.7786, 0.5011, 0.9506], ["B", 0.7191, 0.8277, 0.9257], ["O", 0.6126, 0.2959, 0.8913], ["O", 0.8154, 0.7192, 0.6301], ["O", 0.3761, 0.6723, 0.9615], ["O", 0.2625, 0.5439, 0.7981], ["B", 0.5095, 0.3138, 0.7752], ["O", 0.9573, 0.8758, 0.8392], ["O", 0.0544, 0.5651, 0.7943], ["O", 0.0032, 0.3597, 0.9239], ["O", 0.8535, 0.1365, 0.6275], ["B", 0.0613, 0.6645, 0.8118], ["O", 0.6642, 0.1677, 0.6692], ["O", 0.155, 0.4326, 0.8848], ["B", 0.7515, 0.3528, 0.6897], ["B", 0.7355, 0.7719, 0.6414], ["B", 0.0213, 0.9595, 0.741], ["O", 0.9306, 0.913, 0.7633], ["Y", 0.9726, 0.8656, 0.6731], ["Y", 0.5496, 0.6182, 0.8742], ["O", 0.9902, 0.3467, 0.6674], ["O", 0.4079, 0.9613, 0.9638], ["B", 0.0821, 0.7476, 0.716], ["B", 0.4236, 0.8951, 0.7973], ["O", 0.6026, 0.0355, 0.745], ["B", 0.9395, 0.4235, 0.6551], ["O", 0.5473, 0.0326, 0.6297], ["B", 0.9387, 0.231, 0.6849], ["O", 0.6355, 0.2838, 0.629], ["O", 0.4603, 0.4736, 0.6293], ["O", 0.4985, 0.5868, 0.7926], ["O", 0.4872, 0.7514, 0.8619], ["B", 0.3275, 0.2816, 0.8541], ["O", 0.0312, 0.7172, 0.6914], ["O", 0.1659, 0.2365, 0.9039], ["O", 0.3334, 0.3905, 0.8708], ["O", 0.7128, 0.3748, 0.9639], ["O", 0.1328, 0.7827, 0.7403], ["B", 0.3623, 0.8015, 0.6942], ["O", 0.3639, 0.1562, 0.9632], ["O", 0.1265, 0.0169, 0.9201], ["O", 0.9587, 0.6998, 0.8096], ["O", 0.8263, 0.4688, 0.8451], ["O", 0.4507, 0.5813, 0.9242], ["O", 0.5331, 0.4293, 0.9141], ["O", 0.1392, 0.3458, 0.9614], ["O", 0.2978, 0.5443, 0.6696], ["O", 0.3541, 0.8164, 0.7756], ["B", 0.6425, 0.4002, 0.9106], ["O", 0.6201, 0.789, 0.9491], ["O", 0.0062, 0.0102, 0.9626], ["B", 0.5742, 0.1581, 0.7987], ["O", 0.8908, 0.2954, 0.8386], ["O", 0.9963, 0.0256, 0.6314], ["O", 0.1127, 0.4655, 0.7574], ["O", 0.2064, 0.436, 0.7139], ["O", 0.6646, 0.1738, 0.8198], ["O", 0.3511, 0.8623, 0.8608], ["O", 0.987, 0.4962, 0.6311], ["B", 0.1211, 0.0995, 0.8988], ["Y", 0.7856, 0.2456, 0.7466], ["B", 0.8085, 0.2384, 0.8142], ["O", 0.2907, 0.6753, 0.7085], ["O", 0.2475, 0.2458, 0.8312], ["B", 0.6184, 0.1675, 0.6426], ["O", 0.9356, 0.4201, 0.8818], ["O", 0.1595, 0.8962, 0.8632], ["O", 0.7014, 0.7483, 0.9039], ["B", 0.785, 0.8389, 0.7614], ["O", 0.7168, 0.9085, 0.7549], ["O", 0.9345, 0.1121, 0.6713], ["B", 0.5979, 0.5787, 0.7749], ["O", 0.8406, 0.6326, 0.962], ["O", 0.7192, 0.7003, 0.7687], ["O", 0.8923, 0.2199, 0.711], ["O", 0.4742, 0.8565, 0.8198], ["Y", 0.6507, 0.9574, 0.667], ["O", 0.756, 0.8125, 0.6687], ["O", 0.0727, 0.0461, 0.8731], ["B", 0.2663, 0.5506, 0.6971], ["B", 0.0622, 0.4007, 0.9503], ["B", 0.4971, 0.4929, 0.9348], ["B", 0.9373, 0.1017, 0.642], ["B", 0.1456, 0.5266, 0.784], ["O", 0.2134, 0.2069, 0.7825], ["O", 0.831, 0.4316, 0.6694], ["O", 0.4479, 0.0361, 0.7958], ["B", 0.3295, 0.0215, 0.9603], ["O", 0.6952, 0.3223, 0.7137], ["O", 0.4113, 0.7926, 0.667], ["O", 0.7672, 0.6484, 0.8395], ["O", 0.6525, 0.8131, 0.6272], ["O", 0.769, 0.487, 0.9214], ["B", 0.7361, 0.5144, 0.846], ["O", 0.2054, 0.3315, 0.6278], ["O", 0.0336, 0.4932, 0.9636], ["Y", 0.3598, 0.9683, 0.7458], ["O", 0.8596, 0.2426, 0.789], ["O", 0.1736, 0.9257, 0.9609], ["O", 0.3716, 0.9191, 0.7028], ["B", 0.1006, 0.9839, 0.9471], ["B", 0.2955, 0.174, 0.6565], ["B", 0.3037, 0.2517, 0.8048], ["O", 0.1661, 0.8673, 0.6305], ["B", 0.2352, 0.9921, 0.6413], ["B", 0.2138, 0.3528, 0.887], ["O", 0.3207, 0.6565, 0.6261]]}, "definitions": "The barrier for holes is the channel's valence edge less the insulator's, and that for electrons is the insulator's conduction edge less the channel's. By our own rule, the glass's valence edge passes over one filled level for every 20 anions, which in oxides usually puts it 0.2 to 0.7 eV under the highest, and with nitrogen can put it further. Its conduction edge passes over up to as many empty levels that are spread over fewer than ten atoms.", "run_times": ["r²SCAN and HSE06 on the channel's crystal (4 atoms): 11 s on 16 vCPUs (Intel Xeon).", "melt, quench and vibrations of the glass with PET-MAD, 6 runs (125 atoms): 1,963 to 2,619 s each on 4 vCPUs (AMD EPYC).", "r²SCAN relaxation of the glass in the DFT code, 6 runs (125 atoms): 328 to 1,206 s each on 16 vCPUs (Intel Xeon).", "levels of the glass in the DFT code, once with HSE06 and twice with dielectric-dependent PBE0, 6 runs (125 atoms): 418 to 707 s each on 16 vCPUs (Intel Xeon).", "melt and quench of the insulator on the channel with PET-MAD, 10 runs (307 atoms): 665 to 2,679 s each on 16 vCPUs (AMD EPYC, Intel Xeon).", "r²SCAN relaxation of the stack in the DFT code, 10 runs (397 atoms): 357 to 1,214 s each on 16 vCPUs (Intel Xeon)."]}